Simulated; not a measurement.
{"formula": "Ti2PtAuAl2", "space_group": "P-6m2", "property": "magnetic ground state among collinear orders", "method": {"name": "r²SCAN", "program": "dft", "known_error": "On metals with no moment on V to Ni or in an f shell in our tests, it told rightly whether a magnet has a net moment or is an antiferromagnet in 4 of 7, gave moments to 7 of 18 that have no magnetic order, and made weak magnets' moments several times too large. Its competing phases and elements may have used any of our builds. Put on one zero, their energies agreed within 0.13 meV per atom in nine of ten, but about one magnetic run in fifty ended in another state."}, "notes": ["The moments are spins alone, and a site's is that within a sphere whose radius is about 0.4 of its atom's shortest bond.", "The values with spin–orbit coupling rest on a further run, with no atom moved and the spins started along c. All the others leave it out.", "r²SCAN can give a metal moments that are too large, or that the real one lacks, and can choose the wrong order."], "caution": "Some of these results are doubtful; see the notes after them.", "structure": {"cell": {"a": 4.394, "c": 5.697}, "sites": [["Ti", "2g", 0, 0, 0.2403], ["Pt", "1c", "1/3", "2/3", 0], ["Au", "1f", "2/3", "1/3", 0.5], ["Al", "1d", "1/3", "2/3", 0.5], ["Al", "1e", "2/3", "1/3", 0]], "relaxed_in": "r²SCAN", "starting_structure": "a calculated one from the Open Quantum Materials Database"}, "values": {"magnetic_order": "ferromagnetic", "kind_of_order_is_decided_in_this_method": true, "net_moment_μB_per_formula_unit": 1.7, "magnetisation_T": 0.21, "site_moments_μB": {"Ti": 0.64, "Pt": 0.04, "Au": 0.03}, "spin_polarisation_at_fermi_level_percent": -1, "with_spin_orbit": {"sizes_of_spin_moments_μB": {"Ti": 0.65}, "net_spin_moment_μB_per_formula_unit": 1.72}, "without_it_on_the_same_k_points": {"sizes_of_spin_moments_μB": {"Ti": 0.67}, "net_spin_moment_μB_per_formula_unit": 1.77}, "list_of_orders": [{"order": "parallel spins", "energy_meV_per_magnetic_atom": 0}, {"order": "spins opposed in none of the Ti–Ti pairs at 2.74 Å, none at 2.96 Å and 2/3 at 4.39 Å", "energy_meV_per_magnetic_atom": 7.3}, {"order": "spins opposed in none of the Ti–Ti pairs at 2.74 Å, all at 2.96 Å and 2/3 at 4.39 Å", "energy_meV_per_magnetic_atom": 14.4}, {"order": "spins opposed in none of the Ti–Ti pairs at 2.74 Å, all at 2.96 Å and none at 4.39 Å (0.5 μB on Ti)", "energy_meV_per_magnetic_atom": 21}, {"order": "spins opposed in all of the Ti–Ti pairs at 2.74 Å, none at 2.96 Å and 2/3 at 4.39 Å (0.3 μB on Ti)", "energy_meV_per_magnetic_atom": 63}]}, "ground_state": {"method": "r²SCAN", "program": "dft", "energy_above_hull_meV_per_atom": 0}, "notes_on_the_results": {"notes": ["By their coarse meshes of k-points, the list's energies can be several meV off.", "The polarisation is averaged over about 0.1 eV, and is negative since it favours the minority spin.", "This is the lowest state found from nine collinear starts. The list's distances and energies, per Ti, are from rougher runs with fewer k-points, on the structure relaxed from parallel spins. With the two compared states relaxed and with the full k-points, the best other state lies 5.5 meV per Ti higher. The list leaves out further states, from +64 up."]}}